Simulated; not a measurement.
{"formula": "Cs4Pb3Cl10", "space_group": "I4/mmm", "property": "band gap", "method": {"name": "HSE06, without phonons or spin–orbit coupling, but for the values that name the coupling", "program": "dft", "known_error": "In our tests on ten halides of Tl or Pb, HSE06 without spin–orbit coupling missed the measured gap by 0.3 eV on average, either way."}, "notes": ["The change that spin–orbit coupling makes to the gap is from HSE06 made self-consistent with it.", "If this is a halide perovskite, its gap with the coupling is far too narrow: in our tests by 0.5 eV with germanium, and in static cubic cells by 1.1 to 2.1 with tin and 1.5 with lead.", "Coordinates of k are in the reciprocal axes of the conventional cell."], "structure": {"cell": {"a": 5.616, "c": 39.421}, "sites": [["Cs", "4e", 0, 0, 0.3005], ["Cs", "4e", 0, 0, 0.4312], ["Pb", "2a", 0, 0, 0], ["Pb", "4e", 0, 0, 0.1439], ["Cl", "4c", 0, 0.5, 0], ["Cl", "4e", 0, 0, 0.0714], ["Cl", "4e", 0, 0, 0.2151], ["Cl", "8g", 0, 0.5, 0.1393]], "relaxed_in": "r²SCAN+rVV10", "starting_structure": "a calculated one from the Alexandria database"}, "values": {"band_gap_eV": 2.96, "gap_type": "direct", "valence_top_at": "zone-boundary point k = (0.5, 0.5, 0)", "conduction_bottom_at": "zone-boundary point k = (0.5, 0.5, 0)", "least_direct_gap_eV": 2.96, "band_gap_with_spin_orbit_eV": 1.86, "least_direct_gap_with_spin_orbit_eV": 1.86}, "ground_state": {"method": "r²SCAN+rVV10", "program": "dft", "energy_above_hull_meV_per_atom": 25, "band_gap_eV": 2.59, "band_gap_with_spin_orbit_eV": 1.52, "magnetic_order": "none"}, "run_times": {"this_property": ["HSE06 single point with band energies, 2 runs (17 atoms): 13 s (25 k-points, bands at 2 k-points) and 14 s (9 k-points, bands at 1 k-point) on 16 vCPUs.", "HSE06+SOC single point with band energies (17 atoms, 9 k-points, bands at 1 k-point): 64 s on 32 vCPUs (Intel Xeon).", "Together these used 41 vCPU-minutes."]}}